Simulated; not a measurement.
{"formula": "CsBO2", "space_group": "R-3c", "property": "lattice thermal conductivity", "of": {"temperature_K": 600}, "method": {"name": "the phonons' Boltzmann equation with three-phonon, four-phonon and isotope scattering, and wave-like tunnelling between branches, on forces from r²SCAN", "program": "The DFT code, phono3py 4.13 and FourPhonon 1.3, with our own scripts for the force constants", "known_error": "In our tests near 300 K, some in PBEsol, crystals that were too anharmonic for this method or had imaginary modes came out at 0.3 to 4 times the measured value."}, "notes": ["An element's sites are numbered in the order in which the structure lists them.", "Wavevectors q are in the reciprocal axes of the conventional cell.", "The remaining notes are on the crystal's structure and ground state.", "The gap in r²SCAN is typically 20 to 30% too narrow, by our tests."], "caution": "Some of these results are doubtful; see the notes after them.", "structure": {"cell": {"a": 13.704, "c": 8.364}, "sites": [["Cs", "18e", 0.4407, 0, 0.25], ["B", "18e", 0.1056, 0, 0.25], ["O", "18e", 0.2017, 0, 0.25], ["O", "18e", 0.8992, 0, 0.25]], "relaxed_in": "r²SCAN", "starting_structure": "a measured one from the Crystallography Open Database"}, "values": {"conductivity_W_per_m_K": null}, "ground_state": {"method": "r²SCAN", "program": "dft", "energy_above_hull_meV_per_atom": 0, "magnetic_order": "none"}, "notes_on_the_results": {"notes": ["The conductivity isn't settled, since at 600 K the calculated widths of its phonons are on average 29.9% of their frequencies, counting none as over 100%, and we trust this perturbation theory only up to 8%. Without four-phonon scattering, whose calculated rates are unsure once they are so high, the mean width would be 9.6%. The fitted force constants give no imaginary phonon.", "The solution itself came to 0.48 W/(m K), as a mean over directions. That and the figures below may be far off, and count as no values. In our tests, crystals that were too anharmonic mostly came out at 0.4 to 0.9 times their measured conductivities, but CuI at 4 times. The force constants were fitted to the forces in 58 randomly displaced supercells, with Born charges found by perturbation theory with r²SCAN.", "By direction, the solution came to 0.62 W/(m K) in the plane of a and b, and 0.20 along c.", "The heat capacity is 1.86 MJ/(m³ K). In displacements as large as classical thermal motion's, the cubic forces are 21% of the harmonic ones. The strongest bonds set that figure, which says little of a loosely held atom. Over all the modes, most of which carry little heat, the phonons' widths are on average 29.9% of their frequencies, and would be 9.6% without four-phonon scattering. Four-phonon collisions make 47% of the scattering of those that carry the heat.", "Half of the heat is carried by phonons below 30 cm⁻¹, and nine tenths below 150, in a spectrum that reaches 1524 and whose widest gap runs from 768 to 947. Half is carried by free paths of over 0.97 nm, in modes that hold 1.4% of the heat capacity. Half is carried by phonons that are faster than 1.3 km/s, and half by those that live longer than 0.83 ps. These medians follow whichever modes still carry the heat, so more scattering can raise them. Those figures are of the mean over directions. In the worst one, half of the heat is carried by modes that hold 0.45% of the heat capacity, and the carriers' velocities have a median component that way of 0.96 km/s, and their lifetimes a median of 1.5 ps. In the best, those are 0.99%, 0.90 km/s and 0.70 ps.", "By frequency, in steps of 100 cm⁻¹ from zero, the shares of the heat are 87, 6, 0, 2, 0, 0 and 0%, with 5% above 700. By branch, counted from the lowest at each wavevector, the first 6 carry 18, 28, 8, 5, 2 and 1%, and the other 66 together 37%.", "These are the 8 modes with the largest shares of the heat on this mesh of 189 wavevectors, each with its number of equivalent wavevectors, its frequency, speed and lifetime, and their joint share: branch 2 at q = (1/3, 0, 0), ×6, 15 cm⁻¹, 1.6 km/s, 3.1 ps, 6.1%; branch 3 at q = (0, 0, 1/7), ×2, 14 cm⁻¹, 2.4 km/s, 6.7 ps, 5.4%; branch 2 at q = (0, 1/3, 1/7), ×6, 16 cm⁻¹, 1.5 km/s, 3.1 ps, 4.1%; branch 1 at q = (0, 0, 1/7), ×2, 8 cm⁻¹, 1.4 km/s, 13 ps, 3.7%; branch 2 at q = (0, 0, 1/7), ×2, 8 cm⁻¹, 1.4 km/s, 13 ps, 3.7%; branch 1 at q = (1/3, 0, 1/7), ×6, 15 cm⁻¹, 1.4 km/s, 2.1 ps, 2.5%; branch 2 at q = (1/3, 0, 1/7), ×6, 17 cm⁻¹, 1.5 km/s, 1.8 ps, 2.4%; branch 2 at q = (0, 1/3, 2/7), ×6, 21 cm⁻¹, 1.3 km/s, 2.3 ps, 1.9%. The modes nearest Γ also stand for the longer waves that the mesh misses, so their shares, and those of the lowest frequencies, depend on the mesh. The four-phonon rates are sampled at random, so the lifetime and share of a mode that is scattered mostly that way can be far off.", "It would be 21% higher without four-phonon scattering, the same with one isotope of each element, and the same by relaxation times. Tunnelling between modes gives 83% of it, or 0.40 W/(m K), which is left out of the shares of the heat above. In grains of 100 nm, whose walls scatter every phonon, it is 0.48 W/(m K), or 100% as much. That includes 0.40 W/(m K) of tunnelling, which was calculated again with the walls' scattering added to the modes' widths. Of the heat in those grains, tunnelling aside, half is carried below 31 cm⁻¹ and nine tenths below 159, and the lowest three branches carry 53%. With tunnelling, the conductivity within such a grain is 0.62 W/(m K) along a, 0.62 along b and 0.20 along c. Tunnelling isn't calculated again for the mean values without four-phonon scattering and with one isotope of each element, but is held at 0.40 W/(m K).", "By the fitted force constants, the lowest optical mode at Γ is 31 cm⁻¹, with 54% of its kinetic energy on Cs, 33% on O (25% on O2) and 13% on B; and the lowest mode of the waves that double the cell, at q = (1/2, 0, 1/2), is 25 cm⁻¹, with 80% of its kinetic energy on Cs and 15% on O. Under 40 cm⁻¹ the fit can be off by tens of cm⁻¹, and can hide a weak instability. A mode can be low because its atoms are heavy, so these shares needn't show which atom is held most loosely.", "At 600 K its phonons are strongly damped. Heat then also shifts their frequencies, which is left out, and can change the value by a third or more. The widths and the four-phonon share may be too high, and the conductivity too low, since the crystal has stiff bonds, with phonons up to 1524 cm⁻¹, and where such bonds swing, as in a molecular ion, this method can overstate four-phonon scattering.", "A separate calculation of its harmonic spectrum, by frozen waves, found no imaginary mode at its own wavevectors."]}, "run_times": {"this_property": ["Drawing of randomly displaced supercells: 2 s on 4 vCPUs (AMD EPYC).", "r²SCAN single point, 4 runs (72 atoms, 2 k-points): 16 to 20 s each on 4 vCPUs, summing to 74 s.", "r²SCAN single point, 58 runs: from 5 s (120 atoms, 1 k-point) to 23 s (120 atoms, 4 k-points) on 16 vCPUs (AMD EPYC), summing to 12 min.", "r²SCAN DFPT permittivity and Born charges with their ground state (24 atoms, 3×3×3 k-mesh, further k-points of its own for the field's response): 16 s on 16 vCPUs (AMD EPYC).", "phono3py and FourPhonon, phonon Boltzmann transport with three-phonon scattering and randomly sampled four-phonon processes, after a fit of force constants to given forces (24 atoms, 189 three-phonon q-points): 2.5 min on 16 vCPUs (Intel Xeon).", "Together these used 4.1 vCPU-hours."]}}